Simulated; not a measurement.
{"formula": "K4Nb6O17", "space_group": "Pnma", "property": "the optical frequencies, with the atoms that move in each", "method": {"name": "lattice dynamics at Γ, starting from the crystal as relaxed in revPBE", "program": "our DFT code", "run_in": "revPBE", "as_run": ["Our DFT code calculated the vibrations at Γ by perturbation theory in revPBE, for the relaxed crystal."], "in_general": "The harmonic frequencies at the zone centre of the primitive cell are calculated in the ground state's own method and magnetic order, for a metal or an insulator. They leave out the longitudinal shift, anharmonicity and the rest of the zone, so they can't show that a crystal is stable. Against 15 or more crystals' measurements, r²SCAN's and HSE06's highest frequency was typically 2 or 3% off, more if soft. Our DFT code gives the force constants, or VASP the forces on displaced atoms, from which our own scripts take them. The scripts impose the crystal's symmetry and the acoustic sum rule, and find the modes."}, "notes": ["Our DFT code calculated the vibrations at Γ by perturbation theory in revPBE, for the relaxed crystal."], "caution": "Some of these results are doubtful; see the notes after them.", "values": {"lowest_optical_vibration_at_Γ_in_cm⁻¹": 13, "highest_vibration_at_Γ_without_the_longitudinal_shift_in_cm⁻¹": 875}, "structure": {"cell": {"a": 34.363, "b": 7.919, "c": 6.616}, "sites": [["K", "4c", 0.0169, 0.25, 0.2281], ["K", "4c", 0.081, 0.25, 0.6679], ["K", "4c", 0.2181, 0.25, 0.3268], ["K", "4c", 0.283, 0.25, 0.831], ["Nb", "4c", 0.4051, 0.25, 0.3479], ["Nb", "4c", 0.4492, 0.25, 0.8049], ["Nb", "8d", 0.1256, 0.0072, 0.2239], ["Nb", "8d", 0.1727, 0.0032, 0.7799], ["O", "4c", 0.12, 0.25, 0.201], ["O", "4c", 0.167, 0.25, 0.7591], ["O", "4c", 0.3439, 0.25, 0.2699], ["O", "4c", 0.3802, 0.25, 0.6858], ["O", "4c", 0.4291, 0.25, 0.0991], ["O", "4c", 0.4528, 0.25, 0.504], ["O", "4c", 0.4999, 0.25, 0.8607], ["O", "8d", 0.0693, 0.512, 0.2965], ["O", "8d", 0.1082, 0.5139, 0.8988], ["O", "8d", 0.1484, 0.0022, 0.4777], ["O", "8d", 0.1774, 0.0004, 0.074], ["O", "8d", 0.2222, 0.5223, 0.701]], "relaxed_in": "revPBE", "starting_structure": "a measured one from the Crystallography Open Database"}, "notes_on_the_results": {"notes": ["Optical vibrations at Γ in cm⁻¹, each with the element that has the largest share of its kinetic energy: 13 (58% Nb), 19 (59% Nb), 21 (59% Nb), 21 (59% Nb), 24 (62% Nb), 30 (64% Nb), 34 (56% Nb), 38 (61% Nb), 51 (54% Nb), 52 (51% Nb), 53 (53% Nb), 55 (75% Nb), 56 (99% K), 56 (88% Nb), 57 (98% K), 58 (86% K), 60 (78% K), 61 (50% Nb), 63 (50% K), 63 (52% K), 64 (53% K), 66 (73% K), 66 (59% Nb), 67 (81% K), 70 (69% Nb), 72 (88% K), 73 (81% K), 74 (54% Nb), 74 (71% K), 74 (80% K), 76 (60% K), 77 (43% Nb), 77 (71% K), 78 (86% K), 79 (45% K), 81 (84% K), 83 (79% K), 83 (45% Nb), 84 (64% Nb), 84 (71% Nb), 84 (83% K), 85 (75% K), 86 (66% Nb), 86 (68% Nb), 86 (73% K), 90 (88% K), 91 (94% K), 91 (91% K), 92 (88% K), 94 (54% K), 95 (81% K), 95 (81% K), 97 (83% K), 97 (83% K), 97 (83% K), 98 (77% K), 98 (75% K), 98 (67% K), 98 (76% K), 104 (89% K), 104 (88% K), 107 (79% K), 107 (66% K), 109 (74% K), 111 (82% K), 111 (83% K), 115 (70% O), 118 (66% O), 120 (52% O), 122 (57% Nb), 122 (60% Nb), 122 (51% O), 122 (58% Nb), 122 (61% Nb), 124 (38% K), 128 (52% K), 128 (44% K), 130 (59% K), 132 (60% K), 132 (63% K), 134 (51% O), 134 (50% K), 135 (48% O), 135 (69% O), 135 (49% O), 136 (45% O), 137 (49% O), 139 (50% O), 139 (41% K), 148 (53% O), 150 (48% O), 151 (52% O), 153 (51% O), 154 (61% O), 155 (63% O), 155 (67% O), 159 (54% O), 168 (89% O), 168 (91% O), 169 (90% O), 169 (91% O), 172 (64% O), 172 (79% O), 173 (61% O), 173 (87% O), 174 (87% O), 176 (72% O), 177 (58% O), 179 (59% O), 180 (78% O), 182 (70% O), 182 (82% O), 185 (67% O), 186 (70% O), 187 (59% O), 189 (53% O), 189 (54% O), 189 (49% Nb), 189 (63% Nb), 189 (61% O), 190 (68% O), 191 (59% Nb), 192 (61% Nb), 192 (70% O), 194 (82% O), 198 (58% O), 198 (55% O), 198 (61% O), 199 (54% O), 199 (61% O), 199 (62% O), 201 (61% O), 201 (59% O), 210 (67% O), 213 (64% O), 213 (72% O), 214 (70% O), 220 (82% O), 221 (84% O), 223 (86% O), 223 (88% O), 224 (80% O), 225 (76% O), 229 (61% O), 230 (57% O), 231 (67% O), 232 (60% O), 232 (59% O), 233 (58% O), 233 (61% O), 234 (58% O), 234 (78% O), 234 (68% O), 248 (75% O), 248 (76% O), 250 (79% O), 250 (79% O), 251 (70% O), 251 (68% O), 252 (69% O), 252 (71% O), 259 (65% O), 259 (64% O), 260 (66% O), 260 (64% O), 265 (91% O), 265 (91% O), 266 (91% O), 267 (91% O), 275 (88% O), 275 (88% O), 275 (88% O), 275 (88% O), 277 (89% O), 278 (89% O), 278 (88% O), 279 (88% O), 283 (82% O), 283 (83% O), 283 (82% O), 284 (83% O), 285 (92% O), 286 (92% O), 286 (92% O), 286 (92% O), 294 (93% O), 295 (93% O), 296 (93% O), 296 (93% O), 300 (78% O), 300 (78% O), 301 (76% O), 301 (76% O), 316 (72% O), 317 (70% O), 317 (72% O), 317 (70% O), 331 (89% O), 332 (89% O), 332 (88% O), 332 (88% O), 349 (56% O), 350 (56% O), 354 (58% O), 354 (54% O), 355 (96% O), 356 (97% O), 356 (97% O), 357 (97% O), 363 (54% Nb), 365 (55% O), 365 (53% O), 366 (59% O), 369 (89% O), 371 (80% O), 371 (78% O), 371 (80% O), 372 (90% O), 372 (90% O), 372 (89% O), 372 (90% O), 401 (83% O), 401 (84% O), 401 (83% O), 401 (84% O), 408 (98% O), 409 (98% O), 410 (98% O), 410 (98% O), 424 (82% O), 424 (82% O), 425 (84% O), 426 (81% O), 435 (82% O), 441 (89% O), 441 (89% O), 441 (89% O), 448 (92% O), 448 (92% O), 448 (91% O), 449 (92% O), 461 (83% O), 461 (82% O), 464 (82% O), 464 (82% O), 479 (97% O), 479 (97% O), 480 (97% O), 480 (97% O), 491 (89% O), 493 (92% O), 494 (91% O), 500 (93% O), 503 (89% O), 504 (90% O), 505 (91% O), 506 (87% O), 515 (93% O), 517 (93% O), 517 (92% O), 518 (93% O), 528 (86% O), 528 (87% O), 528 (87% O), 528 (88% O), 532 (89% O), 538 (85% O), 539 (86% O), 539 (84% O), 539 (86% O), 544 (86% O), 545 (86% O), 545 (85% O), 559 (89% O), 560 (88% O), 565 (89% O), 565 (88% O), 567 (90% O), 567 (90% O), 567 (90% O), 568 (90% O), 604 (86% O), 604 (86% O), 605 (86% O), 605 (86% O), 608 (86% O), 609 (85% O), 609 (85% O), 610 (85% O), 666 (92% O), 692 (93% O), 692 (93% O), 694 (94% O), 730 (88% O), 730 (88% O), 750 (89% O), 750 (89% O), 774 (93% O), 789 (93% O), 789 (93% O), 789 (94% O), 814 (91% O), 831 (85% O), 831 (85% O), 837 (94% O), 837 (94% O), 837 (94% O), 838 (94% O), 841 (97% O), 841 (97% O), 842 (97% O), 842 (97% O), 847 (93% O), 850 (86% O), 850 (86% O), 855 (92% O), 855 (94% O), 856 (94% O), 867 (85% O), 872 (86% O), 875 (85% O). In a polar crystal these are the transverse frequencies.", "The lowest frequency is too near zero to tell whether the crystal would distort, since for such a vibration a real one under 20 cm⁻¹ can't be told from an imaginary one.", "Each element's frequency in cm⁻¹, if one of its atoms moved in every primitive cell, all in step, with the other atoms held, as a root mean square over sites and directions: K 102, Nb 290 and O 451. The root mean square of all the frequencies at Γ, with the three acoustic ones as zero, is 385 cm⁻¹."], "on_the_method": {"caveats": ["The lowest frequency is too near zero to tell whether the crystal would distort, since for such a vibration a real one under 20 cm⁻¹ can't be told from an imaginary one."]}}, "run_times": {"this_calculation": ["Our DFT code, revPBE DFPT Γ-point phonons with their ground state (108 atoms, 12 k-points): 49 min on 16 vCPUs (AMD EPYC)."]}}